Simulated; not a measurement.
{"formula": "Ca3Pd2Zn7", "space_group": "R-3m", "property": "relaxed structure and formation energy", "method": {"name": "r²SCAN", "program": "dft", "known_error": "On alloys and other crystals with few anions or none in our tests, it missed measured formation enthalpies by 0.05 eV per atom and volumes by 1.5% on average. Its competing phases and elements may have used any of our builds. Put on one zero, their energies agreed within 0.13 meV per atom in nine of ten, but about one magnetic run in fifty ended in another state."}, "notes": ["A learned potential took the relaxation's first steps, and DFT finished it. No distortion of lower symmetry was looked for, except any that an order of spins or orbitals brings, so the crystal may be unstable against one.", "The hull is built from a list of measured and predicted phases of these elements, in the same method. Most of those were relaxed by a learned potential and then loosely by DFT, which in a few left the potential's cell as it was.", "In our tests the cohesive energies of 22 transition metals missed by 0.4 eV per atom on average, and a compound carries its elements' errors in proportion.", "The states at the Fermi level are averaged over about 0.1 eV.", "A label such as Ca1 counts that element's sites, in the structure's order.", "The formation energy is relative to fcc Ca, fcc Pd (ferromagnetic in r²SCAN, unlike the real metal; the moments lower that metal by about 10 meV per Pd atom) and hcp Zn.", "Our list of phases has no other structure of this formula, so none was compared."], "structure": {"cell": {"a": 5.426, "c": 25.933}, "sites": [["Ca", "3a", 0, 0, 0], ["Ca", "6c", 0, 0, 0.1448], ["Pd", "6c", 0, 0, 0.3326], ["Zn", "3b", 0, 0, 0.5], ["Zn", "18h", 0.1683, 0.8317, 0.2528]], "relaxed_in": "r²SCAN", "before_relaxation": {"source": "a calculated one from the Alexandria database", "space_group": "R-3m", "cell": {"a": 5.469, "c": 26.446}, "sites": [["Ca", "3a", 0, 0, 0], ["Ca", "6c", 0, 0, 0.144], ["Pd", "6c", 0, 0, 0.3336], ["Zn", "3b", 0, 0, 0.5], ["Zn", "18h", 0.1663, 0.8337, 0.2529]]}}, "values": {"formation_energy_eV_per_atom": -0.418, "energy_above_hull_meV_per_atom": 39, "cohesive_energy_eV_per_atom": 2.48, "band_gap_eV": 0.0, "states_at_fermi_level_per_eV_per_atom": 0.48, "unenhanced_sommerfeld_coefficient_mJ_per_K2_per_mol_of_atoms": 1.14, "density_g_per_cm3": 5.96, "volume_Å3_per_atom": 18.37, "magnetic_order": "none", "dimensions_of_bonding": 3, "is_polar": false, "nearest_neighbours_Å": {"Pd–Zn": 2.6, "Zn–Zn": 2.69, "Ca–Pd": 3.13, "Ca–Zn": 3.18}, "neighbours": {"Ca1": "6 Pd at 3.13 Å, 12 Zn at 3.42 Å and 2 Ca at 3.76 Å", "Ca2": "12 Zn (9 at 3.18 and 3 at 3.22 Å) and 4 Ca (3 at 3.33 and 1 at 3.76 Å)", "Pd": "6 Zn (3 at 2.60 and 3 at 2.62 Å), 3 Ca at 3.13 Å and 3 Pd at 3.13 Å", "Zn1": "6 Zn at 2.72 Å and 6 Ca at 3.18 Å [icosahedron]", "Zn2": "2 Pd at 2.60 and 2.62 Å, 5 Zn (2 at 2.69, 1 at 2.72 and 2 at 2.74 Å) and 5 Ca (2 at 3.18, 1 at 3.22 and 2 at 3.42 Å) [icosahedron]"}, "lowest_mixture_of_other_formulas": [{"formula": "CaZn2", "space_group": "Imma", "share_of_atoms": 0.5, "formation_energy_eV_per_atom": -0.318, "structure_is_from": "the Materials Project"}, {"formula": "CaPd2Zn3", "space_group": "P6/mmm", "share_of_atoms": 0.5, "formation_energy_eV_per_atom": -0.596, "structure_is_by_analogy": true}], "energy_above_that_mixture_meV_per_atom": 39}, "notes_on_the_results": {"notes": ["No lower state came from starting with parallel spins."]}, "run_times": {"relaxation_and_ground_state": ["The learned potential PET-MAD, first guess at the structure, which DFT may not use (12 atoms): 15 s on 4 vCPUs (AMD EPYC).", "r²SCAN single point, 5 runs (12 atoms): from 11 s (196 k-points, spin-polarised, light settings) to 24 s (500 k-points) on 4 vCPUs (AMD EPYC), summing to 80 s.", "r²SCAN relaxation, 2 runs (12 atoms, 5 steps): 6 s (196 k-points) and 17 s (500 k-points) on 16 vCPUs (AMD EPYC).", "r²SCAN single point with band energies (12 atoms, 242 k-points, bands at 98 k-points): 12 s on 16 vCPUs (AMD EPYC).", "Together these used 16 vCPU-minutes."]}}